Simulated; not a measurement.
{"formula": "MnO", "space_group": "Fm-3m", "property": "the electronic and static permittivities, Born charges and optical vibrations at Γ", "method": {"name": "the dielectric response, starting from the crystal as relaxed in r²SCAN0", "program": "our DFT code", "run_in": "PBEsol+U", "as_run": ["Perturbation theory here doesn't take r²SCAN0 with spin, so the crystal was relaxed again in PBEsol+U, with a U of 3.9 eV on Mn. Its cell is then 2.3% larger, and its gap on the k-mesh is 1.64 eV."], "in_general": "Perturbation theory gives the electronic permittivity and Born charges, without dispersion corrections. Where it can't take the ground state's functional, the crystal is relaxed in another. Harmonic vibrations give the ions' part. Against measurements, r²SCAN's electronic permittivity was typically 5% off (HSE06's 2%), at worst 31% high or 66% low, and the top frequency 3%. Across 120 crystals, r²SCAN's static permittivity was typically 4% off below 20, and 21% above. Our DFT code gives the electrons' response and force constants. A repeat uses VASP. Our own scripts take slopes where VASP gives only forces or Berry phases, impose symmetry and sum rules, find the modes, and apply Gonze and Lee's formulas.", "caveats": ["In our tests on other crystals, without a U, PBEsol's electronic permittivity was typically 10% above measurement, and more at narrow gaps."]}, "notes": ["Perturbation theory here doesn't take r²SCAN0 with spin, so the crystal was relaxed again in PBEsol+U, with a U of 3.9 eV on Mn. Its cell is then 2.3% larger, and its gap on the k-mesh is 1.64 eV. In our tests on other crystals, without a U, PBEsol's electronic permittivity was typically 10% above measurement, and more at narrow gaps.", "Our DFT code calculated the response to a field and the vibrations at Γ by perturbation theory in PBEsol+U, for the relaxed crystal, in its magnetic order and averaged over that order's domains."], "values": {"electronic_permittivity": 5.21, "static_permittivity": 22.0, "refractive_index": 2.284, "birefringence": 0, "lowest_optical_vibration_at_Γ_in_cm⁻¹": 250, "highest_vibration_at_Γ_without_the_longitudinal_shift_in_cm⁻¹": 250, "highest_vibration_at_Γ_with_the_longitudinal_shift_in_cm⁻¹": 513}, "structure": {"cell": {"a": 4.414}, "sites": [["Mn", "4a", 0, 0, 0], ["O", "4b", 0.5, 0.5, 0.5]], "relaxed_in": "r²SCAN0", "starting_structure": "a measured one from the Crystallography Open Database"}, "notes_on_the_results": {"notes": ["Electronic permittivity ε∞, with the ions held: 5.21. Well below the gap and above the vibrations, the mean gives a refractive index of 2.284.", "Born charges in e, as means over directions: Mn +2.41, O −2.41.", "Static permittivity, with the ions free and the cell held: 22.0. The ions' part comes from the vibration at 250 cm⁻¹, whose kinetic energy is 77% O and 23% Mn.", "Optical vibrations at Γ, without the longitudinal shift, in cm⁻¹: 250* (×3). Those marked * are infrared-active. With the field that a long polar wave brings, the highest frequency in any direction is 513 cm⁻¹."]}, "run_times": {"this_calculation": ["Our DFT code, PBEsol+U single point, 2 runs (4 atoms, spin-polarised): 1 s (256 k-points) and 3 s (864 k-points) on 4 vCPUs (Intel Xeon).", "Our DFT code, PBEsol+U relaxation (4 atoms, 256 k-points, spin-polarised, 5 steps): 15 s on 4 vCPUs (Intel Xeon).", "Our DFT code, PBEsol+U single point with band energies, 2 runs (4 atoms, 864 k-points, spin-polarised): 3 s (bands at 18 k-points) and 4 s (bands at 150 k-points) on 4 vCPUs (Intel Xeon).", "Our DFT code, PBEsol+U DFPT Γ-point phonons, permittivity and Born charges with their ground state (4 atoms, 432 k-points, 576-point k-mesh for the field's response in a reduced basis, spin-polarised): 5.5 min on 4 vCPUs (Intel Xeon).", "Together these used 24 vCPU-minutes."]}}